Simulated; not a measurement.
{"formula": "Sr2Nb5O9", "space_group": "P4/mmm", "property": "plasma frequency and Fermi velocity", "method": {"name": "r²SCAN", "program": "The DFT code and BoltzTraP2 26.3.1", "known_error": "In our tests on 28 metals, its plasma frequencies missed the measured ones by 13% in the median and were mostly too high, most of all in the magnets Fe and FeSn, at 1.7 and 2.6 times the measured."}, "notes": ["BoltzTraP2 interpolated the bands from 105 irreducible k-points. The sums over the Fermi surface are at 300 K, without spin–orbit coupling. The plasma frequency is Drude's, unscreened. All electrons are taken to have one mean free path λ, which isn't calculated. Correlations that make electrons heavier are left out."], "values": {"plasma_frequency_eV": 3.09, "rms_fermi_velocity_1e5_m_per_s": 5.72, "resistivity_times_mean_free_path_1e-16_ohm_m2": 29.9, "lowest_plasma_frequency_eV": 1.33, "highest_plasma_frequency_eV": 3.66, "resistivity_times_mean_free_path_along_best_axis_1e-16_ohm_m2": 21.4, "resistivity_times_mean_free_path_along_worst_axis_1e-16_ohm_m2": 141}, "structure": {"cell": {"a": 4.15, "c": 12.037}, "sites": [["Sr", "2g", 0, 0, 0.1696], ["Nb", "1c", 0.5, 0.5, 0], ["Nb", "2e", 0, 0.5, 0.5], ["Nb", "2h", 0.5, 0.5, 0.3353], ["O", "1b", 0, 0, 0.5], ["O", "2f", 0, 0.5, 0], ["O", "2h", 0.5, 0.5, 0.1612], ["O", "4i", 0, 0.5, 0.3226]], "relaxed_in": "r²SCAN", "starting_structure": "a measured one from the Crystallography Open Database"}, "ground_state": {"method": "r²SCAN", "program": "dft", "energy_above_hull_meV_per_atom": 17, "magnetic_order": "none"}, "notes_on_the_results": {"notes": ["The plasma frequency is 3.66 eV in the ab plane and 1.33 along c, with a root mean square of 3.09.", "The resistivity times λ is 21.4 × 10⁻¹⁶ Ω m² in the ab plane and 141 along c, with a harmonic mean of 29.9."]}, "run_times": {"this_property": ["r²SCAN single point with band energies, 3 runs (16 atoms, 256 k-points): from 10 s (bands at 105 k-points) to 14 s (bands at 320 k-points) on 16 vCPUs (AMD EPYC), summing to 36 s.", "BoltzTraP2, band interpolation and Boltzmann transport, 2 runs (16 atoms, 6 bands): 3 s (50 irreducible k-points) and 3 s (105 irreducible k-points) on 4 vCPUs (AMD EPYC).", "Together these used 10 vCPU-minutes."]}}